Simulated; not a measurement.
{"formula": "La3Rh2Cu2Si4", "space_group": "Immm", "property": "optical response and colour of a metal", "method": {"name": "r²SCAN", "program": "dft", "known_error": "In our tests on 21 metals, its reflectance near 633 nm missed the measured one by 4 percentage points in the median, but by 19 to 28 in copper, TiN and AuAl₂, and in an earlier test by 38 in VN."}, "notes": ["The spectrum is that of independent particles, without local fields or spin–orbit coupling. The free electrons' damping isn't calculated, but taken as 0.1 eV. The transitions between bands are smeared by 0.1 eV, and their lifetimes, which would smooth peaks and dips, are left out.", "A reflectance is a flat surface's at normal incidence, and the colour is that of its mirror reflection in daylight. They and ε are means over polarisations. The film is free-standing and has that mean ε, and the sunlight is AM1.5G. The sphere is far smaller than the wavelength, and a value for a range is a mean over photon energy.", "r²SCAN misplaces the f levels of La, so the transitions from or to them are unreliable.", "The lowest plasmon is taken as the first energy at which ε₁ rises through zero with an ε₂ under 2, or under 5 if that zero is sharp. The strongest peak of energy loss can lie far higher. Over 8 eV ε₁ often grazes zero, so the plasmon can be many eV wide, and another zero could have counted. Its energy hasn't been tested against measurement."], "values": {"unscreened_plasma_energy_of_free_electrons_eV": 3.73, "least_unscreened_plasma_energy_over_polarisations_eV": 3.29, "polarisation_of_plasmon_and_onset": "along a", "lowest_plasmon_eV": 14.37, "interband_onset_eV": null, "reflectance_percent": {"450 nm": 45, "550 nm": 46, "633 nm": 53, "650 nm": 56}, "permittivity_at_633_nm": {"ε1": -2.4, "ε2": 14}, "interband_ε2": {"0.5 eV": 65, "0.75 eV": 45, "1 eV": 30, "1.25 eV": 25, "1.5 eV": 18, "2 eV": 13, "3 eV": 11, "5 eV": 7.7}, "plasmonic_quality_−ε1/ε2_at_633_nm": 0.18, "colour_CIELAB": {"L*": 74, "a*": 3, "b*": 3, "C*": 4}, "sunlight_absorbed_by_an_opaque_piece_percent": 43, "daylight_through_a_10_nm_film_percent": 33, "width_of_hyperbolic_range_eV": 0.0, "absorption_of_a_small_sphere_in_water_um2_per_um3": {"400 to 700 nm": 20, "700 to 1350 nm": 5.5}, "mean_interband_ε2_from_800_to_2500_nm": 34}, "structure": {"cell": {"a": 4.167, "b": 4.242, "c": 24.383}, "sites": [["La", "2a", 0, 0, 0], ["La", "4j", 0.5, 0, 0.1497], ["Rh", "4j", 0.5, 0, 0.4018], ["Cu", "4i", 0, 0, 0.249], ["Si", "4i", 0, 0, 0.4507], ["Si", "4j", 0.5, 0, 0.3015]], "relaxed_in": "r²SCAN", "starting_structure": "a calculated one from the Open Quantum Materials Database"}, "ground_state": {"method": "r²SCAN", "program": "dft", "energy_above_hull_meV_per_atom": 76, "magnetic_order": "none"}, "notes_on_the_results": {"notes": ["The free electrons' plasma energy is 3.73 eV (4.2 along a, 3.3 along b and 3.6 along c). The plasmon is given for light polarised along a, where the crystal conducts best. That polarisation's ε₁ first rises through zero at 2.15 eV, but with an ε₂ of 13 that is too damped to count as a plasmon. The lowest zero that is sharp, or has little loss, is the plasmon at 14.37 eV.", "For light polarised along a, the ε₂ of the transitions between bands is already over 1 at 0.3 eV, the lowest energy that is looked at, so no onset is given. A clear window, in which it stays under 1 just above the plasmon, is looked for only where the plasmon lies under 5 eV.", "At 633 nm, depending on the polarisation, it reflects 50% along a, 54% along b and 57% along c, a contrast of 8 points by the unrounded values.", "The absorption of a small sphere of it in water has no strong, clear peak between 0.5 and 5 eV, but rises to 56 μm² per μm³ by 5 eV. The sphere's plasmon needs ε₁ near −3.5 and a small ε₂.", "From 0.76 eV to 1.94 eV, ε₁ is negative for one polarisation and positive for another, and that is the widest of several such stretches. But to count as hyperbolic it has to be larger in size than ε₂ in both, and no such range is 0.05 eV wide. Within that stretch it comes nearest at 1.48 eV, where ε is −15 + 19i along a, 11 + 19i along b and −14 + 18i along c."]}, "run_times": {"this_property": ["r²SCAN single point with independent-particle optics (11 atoms, 288 k-points, 172 bands, k·p interpolation between the k-points): 4.9 min on 4 vCPUs (Intel Xeon)."]}}